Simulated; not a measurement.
{"material": "amorphous SiO₂/largely crystalline HfO₂ with an oxide layer of 50% Dy and 50% Sm", "family": "dipole layers between amorphous silica and largely crystalline hafnia", "design": {"dopant": "Dy", "codopant": "Sm", "share": 50}, "added_cations_1e14_per_cm2": {"Dy": 3.63, "Sm": 3.63}, "method": "Learned potentials made this structure. NEP89 quenched the two films, and PET-MAD relaxed them, and then, with every mass set to 25 u, melted the middle of the stack at 5000 K, held it at 3200 K for 4.5 ps, cooled it to 1400 K in 9 ps and then to 100 K, and relaxed it. r²SCAN in our DFT code at 500 eV (PAW, Γ point, dipole correction) then relaxed it for up to 12 steps, towards 0.12 eV/Å. Atoms tagged 0 stayed where the potentials put them, and those tagged 2 moved as one body. The undoped stacks' and crystalline oxides' values were calculated beforehand in our DFT code, with the same PAW files. A threshold shift is the vacuum step of a blank, which is the same stack with a layer of HfO₂, less this stack's. The learned potential is poor for open 4f shells, so it melted Y in place of Dy, and only the DFT relaxation tells the two apart. There Dy is trivalent, with its 4f electrons held in the core, so their levels are left out of the gap. The learned potential is poor for open 4f shells, so it melted Y in place of Sm, and only the DFT relaxation tells the two apart. There Sm is trivalent, with its 4f electrons held in the core, so their levels are left out of the gap.", "check_against_measurements": "This method missed its check: for six elements, differences between mean shifts were 0.32 V off, where 0.25 was allowed and predicting no change gives 0.44. That supports a large change's direction, and not its size. The other quantities are unchecked. Measured with Dy alone, in other stacks: about −0.25 V from a 1 nm cap, of which an unknown share reached the interface (Van Elshocht et al., Journal of Vacuum Science and Technology B 27, 209, 2009). No measured shift was compared for Sm.", "limits": "There is no silicon channel, gate metal or fixed charge, and the layer was put at the interface by hand. The potentials have no explicit long-range electrostatics. PET-MAD's energies favour large dipoles more than r²SCAN's do, so it probably exaggerates differences between layers. The slab's free faces can set its gap. The melt's height is fixed by an assumed volume for each oxide, which the added thickness mostly repeats.", "note": "This is one small glass. Its step scatters from glass to glass by 0.6 to 1.2 V, depending on the layer, so only the mean of many is a prediction. A state's shares are as our DFT code divides it among the atoms, and another division would give other shares.", "caution": "Some of these results are doubtful; see the notes after them.", "zero_of_the_shifts": "The blank only adds HfO₂ to HfO₂, which should shift nothing, yet its vacuum step lies 0.26 ± 0.05 V from that of the stack with no layer, for an unknown cause. So the zero of these shifts is unsure by about that much, and those from the blank were mostly more negative than the measured ones.", "threshold_shift_of_all_cells_V": {"mean": -0.524, "standard_error": 0.077, "cells": 128, "mean_from_the_stack_with_no_layer": -0.259}, "r2SCAN": {"vacuum_step_hafnia_less_silica_eV": -1.626, "slab_gap_eV": 3.823, "highest_filled_state_shares": {"O": 0.94, "Si": 0.02, "Hf": 0.01, "Dy": 0.02, "Sm": 0.0}, "lowest_empty_state_shares": {"O": 0.44, "Si": 0.0, "Hf": 0.51, "Dy": 0.01, "Sm": 0.04}, "threshold_shift_V": 0.082, "largest_force_left_eV_per_angstrom": 0.076, "dopants": {"Dy": {"effective_coordination_number": 4.96, "oxygen_bond_angstrom": 2.233, "share_of_its_oxygens_on_Si": 0.39, "share_of_its_oxygens_on_Hf": 0.67}, "Sm": {"effective_coordination_number": 5.44, "oxygen_bond_angstrom": 2.334, "share_of_its_oxygens_on_Si": 0.26, "share_of_its_oxygens_on_Hf": 0.74}}, "Si_O_Si_bridges": 41, "oxygens_on_one_Si": 14, "O_O_bonds": 0}, "structure_from_the_learned_potentials": {"cell_angstrom": [10.5, 10.5, 29.0], "elements": "O Si Si Si O O O Si O O O O O O O Si O O Si Si O O Si O O Si O O Si O Si O Si O Si O O O Si O O O O O Si Si O O O Si O O O O Si O O Si O O O O O Si O Si O Si Si Si O O O O O Hf O Hf O O Hf Hf Hf Hf Hf O O O Hf O O O O Hf O Hf O O O O O O O O O O O O O Hf O Hf Hf O Hf Hf O O O O Hf Hf O O O Hf O O Hf O Hf Hf Hf O O O Hf O O O O Hf O O Dy O Sm Sm O O Sm O Dy O O Dy O Dy O O O O O Sm", "tags": "11101010011010101100010010001110100001111110111101101010100001010011101011112111111121212122222122121222122212212221111121112221112222112212212111111111111111111111", "positions_angstrom": [[5.587, 6.79, 13.506], [5.816, 9.268, 10.101], [0.293, 9.095, 11.351], [6.634, 8.382, 7.331], [7.894, 2.293, 13.033], [3.826, 2.789, 8.646], [8.423, 6.128, 16.207], [9.465, 2.589, 8.099], [0.504, 2.255, 7.635], [6.408, 8.699, 11.509], [9.748, 8.127, 10.588], [0.215, 10.23, 7.592], [4.322, 8.624, 9.858], [9.564, 5.928, 5.911], [5.522, 0.34, 10.415], [0.152, 10.073, 5.957], [3.273, 7.289, 11.864], [8.24, 6.172, 9.747], [8.408, 1.641, 5.662], [4.251, 2.934, 7.106], [5.741, 6.997, 7.333], [5.372, 1.06, 12.952], [5.97, 5.375, 7.254], [7.142, 5.053, 6.19], [6.126, 6.235, 11.171], [5.689, 0.572, 5.924], [8.088, 7.968, 6.788], [10.138, 7.206, 8.222], [10.486, 1.571, 10.691], [1.922, 4.804, 12.366], [6.98, 5.252, 10.164], [8.391, 1.663, 7.297], [3.491, 3.283, 10.136], [6.766, 9.087, 8.773], [2.854, 0.858, 5.97], [1.548, 0.157, 5.298], [4.211, 0.313, 5.254], [1.272, 1.107, 9.793], [9.732, 6.758, 9.741], [4.97, 6.769, 16.408], [7.31, 4.011, 11.159], [0.537, 1.112, 14.068], [3.584, 1.99, 11.144], [4.683, 4.481, 6.807], [6.671, 7.316, 12.354], [3.178, 8.664, 11.031], [10.162, 0.15, 11.415], [9.357, 2.166, 9.669], [3.076, 2.492, 6.045], [7.259, 3.722, 12.774], [0.108, 5.576, 10.5], [6.43, 4.784, 8.69], [8.119, 7.379, 12.995], [9.149, 4.119, 7.702], [5.033, 2.223, 14.036], [2.651, 0.53, 7.58], [0.618, 8.563, 12.824], [9.586, 7.378, 6.688], [9.504, 0.503, 5.263], [8.792, 3.213, 5.263], [6.974, 1.133, 5.073], [4.294, 4.442, 10.908], [6.045, 9.573, 6.418], [4.503, 0.742, 11.619], [5.433, 1.809, 6.961], [8.686, 4.574, 6.208], [1.985, 3.867, 9.884], [9.709, 9.386, 16.553], [1.044, 4.386, 11.073], [1.196, 0.878, 8.214], [7.8, 4.907, 13.727], [10.424, 8.464, 5.791], [8.702, 10.479, 19.518], [3.308, 0.397, 16.656], [1.475, 3.329, 20.248], [4.92, 1.632, 17.347], [10.178, 1.36, 22.112], [3.362, 3.908, 19.719], [4.829, 8.083, 20.21], [10.147, 5.216, 18.275], [10.038, 3.886, 19.798], [1.656, 1.328, 17.591], [10.388, 4.113, 16.516], [8.349, 6.484, 18.292], [6.678, 5.139, 23.5], [1.37, 7.885, 20.244], [4.93, 9.091, 23.864], [5.712, 1.948, 15.505], [4.93, 7.723, 22.394], [4.97, 5.24, 20.059], [3.174, 3.889, 21.914], [6.678, 6.607, 22.106], [10.182, 3.888, 21.917], [10.178, 5.138, 23.503], [3.176, 1.359, 22.109], [10.123, 9.165, 19.761], [4.925, 3.842, 23.865], [1.431, 9.088, 23.866], [6.706, 7.777, 18.232], [10.177, 6.607, 22.11], [4.918, 2.722, 20.329], [1.43, 3.841, 23.877], [1.427, 1.03, 23.927], [8.428, 1.034, 23.926], [9.624, 8.387, 17.875], [8.424, 6.286, 23.924], [6.685, 3.886, 21.917], [4.929, 1.032, 23.919], [3.474, 8.114, 18.064], [4.929, 2.473, 22.393], [6.686, 9.136, 21.911], [2.851, 6.242, 16.054], [1.428, 7.722, 22.391], [1.427, 6.284, 23.924], [8.429, 7.725, 22.392], [4.024, 5.628, 12.54], [10.414, 2.456, 18.33], [2.844, 8.145, 15.339], [8.684, 2.992, 16.396], [6.59, 5.263, 18.005], [10.178, 10.385, 23.497], [2.905, 8.967, 19.773], [8.598, 7.878, 20.198], [8.297, 5.202, 19.91], [3.18, 6.608, 22.11], [6.68, 10.388, 23.496], [10.18, 9.137, 21.91], [8.388, 2.693, 20.186], [6.626, 3.981, 19.763], [10.182, 4.018, 14.498], [1.427, 2.475, 22.4], [8.43, 2.477, 22.398], [3.177, 10.384, 23.496], [8.433, 3.842, 23.875], [1.41, 2.833, 16.249], [1.555, 10.394, 19.282], [3.177, 5.137, 23.501], [6.682, 1.359, 22.106], [3.489, 5.23, 14.497], [4.93, 6.284, 23.927], [8.432, 9.091, 23.867], [4.983, 6.581, 18.543], [3.177, 9.136, 21.909], [5.648, 10.421, 17.994], [6.475, 5.424, 15.434], [5.659, 3.669, 13.426], [6.768, 9.331, 19.68], [1.366, 9.636, 14.503], [10.01, 8.529, 15.233], [3.323, 5.307, 18.036], [4.534, 8.997, 16.408], [3.298, 2.417, 18.301], [8.356, 1.586, 18.044], [3.534, 9.965, 12.0], [6.434, 2.624, 18.223], [1.564, 3.064, 13.893], [3.472, 2.266, 14.192], [9.058, 1.731, 14.654], [0.927, 5.85, 15.872], [8.534, 0.011, 16.39], [0.566, 10.325, 16.71], [0.357, 2.908, 11.619], [1.686, 8.958, 10.471], [9.588, 6.443, 14.29]]}, "structure_after_r2SCAN": {"cell_angstrom": [10.5, 10.5, 29.0], "elements": "O Si Si Si O O O Si O O O O O O O Si O O Si Si O O Si O O Si O O Si O Si O Si O Si O O O Si O O O O O Si Si O O O Si O O O O Si O O Si O O O O O Si O Si O Si Si Si O O O O O Hf O Hf O O Hf Hf Hf Hf Hf O O O Hf O O O O Hf O Hf O O O O O O O O O O O O O Hf O Hf Hf O Hf Hf O O O O Hf Hf O O O Hf O O Hf O Hf Hf Hf O O O Hf O O O O Hf O O Dy O Sm Sm O O Sm O Dy O O Dy O Dy O O O O O Sm", "tags": "11101010011010101100010010001110100001111110111101101010100001010011101011112111111121212122222122121222122212212221111121112221112222112212212111111111111111111111", "positions_angstrom": [[5.58, 6.96, 13.424], [5.731, 9.399, 9.998], [0.252, 9.156, 11.264], [6.634, 8.382, 7.331], [7.908, 2.444, 12.901], [3.826, 2.789, 8.646], [8.541, 6.518, 16.004], [9.465, 2.589, 8.099], [0.504, 2.255, 7.635], [6.229, 8.864, 11.444], [9.663, 8.242, 10.517], [0.215, 10.23, 7.592], [4.241, 8.766, 9.707], [9.564, 5.928, 5.911], [5.413, 0.48, 10.268], [0.152, 10.073, 5.957], [3.289, 7.44, 11.761], [8.158, 6.325, 9.667], [8.408, 1.641, 5.662], [4.251, 2.934, 7.106], [5.741, 6.997, 7.333], [5.311, 1.153, 12.83], [5.97, 5.375, 7.254], [7.142, 5.053, 6.19], [6.08, 6.351, 11.108], [5.689, 0.572, 5.924], [8.088, 7.968, 6.788], [10.138, 7.206, 8.222], [10.522, 1.653, 10.685], [1.963, 4.988, 12.194], [6.949, 5.362, 10.11], [8.391, 1.663, 7.297], [3.453, 3.411, 10.067], [6.766, 9.087, 8.773], [2.854, 0.858, 5.97], [1.548, 0.157, 5.298], [4.211, 0.313, 5.254], [1.296, 1.155, 9.788], [9.665, 6.845, 9.716], [5.031, 7.062, 16.172], [7.359, 4.137, 11.056], [0.632, 1.498, 13.874], [3.506, 2.167, 11.147], [4.683, 4.481, 6.807], [6.603, 7.496, 12.251], [3.129, 8.78, 10.902], [10.204, 0.228, 11.426], [9.363, 2.181, 9.669], [3.076, 2.492, 6.045], [7.283, 3.883, 12.66], [0.014, 5.674, 10.501], [6.43, 4.784, 8.69], [8.067, 7.632, 12.81], [9.149, 4.119, 7.702], [5.108, 2.373, 13.89], [2.651, 0.53, 7.58], [0.584, 8.552, 12.714], [9.586, 7.378, 6.688], [9.504, 0.503, 5.263], [8.792, 3.213, 5.263], [6.974, 1.133, 5.073], [4.295, 4.581, 10.763], [6.045, 9.573, 6.418], [4.426, 0.879, 11.499], [5.433, 1.809, 6.961], [8.686, 4.574, 6.208], [1.956, 4.006, 9.76], [9.723, 9.839, 16.322], [1.03, 4.504, 10.97], [1.196, 0.878, 8.214], [7.825, 5.09, 13.568], [10.424, 8.464, 5.791], [8.846, 10.974, 19.236], [3.295, 0.765, 16.489], [1.501, 3.752, 19.994], [4.904, 2.028, 17.079], [10.21, 1.846, 21.846], [3.386, 4.344, 19.457], [4.865, 8.505, 19.963], [10.211, 5.699, 18.068], [10.062, 4.337, 19.543], [1.691, 1.736, 17.374], [10.421, 4.568, 16.307], [8.423, 6.942, 18.07], [6.71, 5.625, 23.234], [1.445, 8.347, 19.975], [4.961, 9.577, 23.599], [5.883, 2.061, 15.297], [4.962, 8.209, 22.128], [5.004, 5.683, 19.812], [3.206, 4.374, 21.648], [6.71, 7.092, 21.84], [10.213, 4.374, 21.651], [10.21, 5.623, 23.237], [3.208, 1.845, 21.843], [10.209, 9.628, 19.497], [4.957, 4.327, 23.599], [1.463, 9.573, 23.6], [6.726, 8.23, 17.892], [10.209, 7.093, 21.844], [4.946, 3.169, 20.072], [1.462, 4.326, 23.611], [1.459, 1.516, 23.661], [8.46, 1.52, 23.66], [9.654, 8.83, 17.632], [8.456, 6.771, 23.658], [6.717, 4.372, 21.651], [4.961, 1.518, 23.653], [3.554, 8.524, 17.803], [4.96, 2.959, 22.127], [6.717, 9.622, 21.645], [2.933, 6.588, 15.831], [1.459, 8.208, 22.126], [1.459, 6.77, 23.658], [8.461, 8.21, 22.126], [4.069, 5.779, 12.402], [10.402, 2.934, 18.066], [2.966, 8.472, 15.101], [8.653, 3.526, 16.169], [6.664, 5.706, 17.778], [10.21, 10.87, 23.231], [2.978, 9.418, 19.479], [8.652, 8.341, 19.929], [8.33, 5.659, 19.677], [3.212, 7.094, 21.844], [6.712, 10.873, 23.23], [10.212, 9.622, 21.644], [8.389, 3.152, 19.916], [6.651, 4.432, 19.5], [10.281, 4.361, 14.293], [1.459, 2.961, 22.135], [8.462, 2.963, 22.133], [3.209, 10.87, 23.23], [8.465, 4.328, 23.61], [1.428, 3.251, 16.055], [1.57, 10.835, 19.049], [3.209, 5.622, 23.235], [6.714, 1.844, 21.84], [3.458, 5.42, 14.329], [4.962, 6.77, 23.661], [8.463, 9.576, 23.601], [5.027, 7.015, 18.305], [3.209, 9.622, 21.643], [5.606, 10.874, 17.81], [6.66, 5.703, 15.355], [5.669, 3.805, 13.22], [6.841, 9.824, 19.405], [1.451, 9.976, 14.261], [9.988, 8.981, 15.002], [3.349, 5.729, 17.816], [4.758, 9.37, 16.075], [3.311, 2.859, 18.05], [8.346, 2.081, 17.785], [3.428, 10.111, 11.865], [6.396, 3.091, 17.938], [1.714, 3.391, 13.801], [3.578, 2.481, 14.243], [9.183, 2.166, 14.501], [0.995, 6.258, 15.681], [8.559, 0.474, 16.185], [0.582, 10.759, 16.474], [0.385, 3.04, 11.537], [1.62, 9.005, 10.358], [9.763, 6.827, 13.961]]}, "notes_on_the_results": {"known_limit": "Where our DFT code holds a lanthanide's 4f shell in the core, it uses pslibrary's PAW files with an added f projector. That projector was set by agreement with VASP, so a repeat in VASP isn't wholly independent. "}, "run_times": ["melt and quench of 2 cells with the learned potential PET-MAD, 64 runs (164 atoms): 3,714 to 6,602 s each on 4 vCPUs (AMD EPYC).", "r²SCAN relaxation in our DFT code, 128 runs (164 atoms): 125 to 1,239 s each on 16 vCPUs (AMD EPYC, Intel Xeon).", "HSE06 single point in our DFT code, 4 runs (164 atoms): 522 to 854 s each on 16 vCPUs (AMD EPYC, Intel Xeon)."]}